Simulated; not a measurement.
{"formula": "Na3Ce2ScS6", "space_group": "C2/m", "property": "Bader charges", "method": {"name": "r²SCAN, with Bader's analysis of the density", "program": "our DFT code", "known_error": "In our tests on over 100 crystals, our DFT code's and VASP's mean charges of an element differed by 0.01 e in the median, and by about 0.3 e at most, in perchlorates, where our DFT code's match a calculation with all the electrons."}, "notes": ["A Bader charge is not an oxidation state: in a salt it's usually smaller, and in an alloy it also counts how the atoms share the space.", "Our own script averages the atoms' charges, and gives any maximum of the density on a bond between two like atoms of a non-metal or metalloid to those atoms.", "The remaining notes are on the crystal's structure and ground state.", "r²SCAN leaves the 4f electron of trivalent Ce at the Fermi level, which can make an insulator a metal. A partly filled 4f shell has several states in r²SCAN, and a calculation can end in one that is up to 0.1 eV per atom above the lowest.", "Beside the open 4f shell of trivalent Ce, Eu or Yb, the gap in r²SCAN usually opens at the 4f levels, and was 4 to 8 times too narrow in our tests on five oxides.", "r²SCAN can choose the wrong magnetic order, or give one to a crystal that really has none."], "caution": "The crystal's structure or ground state is in some doubt; see the notes after the results.", "structure": {"cell": {"a": 6.995, "b": 12.124, "c": 7.01, "beta": 109.51}, "sites": [["Na", "2a", 0, 0, 0], ["Na", "4g", 0, 0.3345, 0], ["Ce", "4h", 0, 0.1667, 0.5], ["Sc", "2d", 0, 0.5, 0.5], ["S", "4i", 0.2643, 0, 0.7256], ["S", "8j", 0.2324, 0.3441, 0.7294]], "relaxed_in": "r²SCAN", "starting_structure": "a calculated one from the Alexandria database"}, "values": {"mean_charges_e": {"Na": 0.87, "Ce": 1.87, "Sc": 1.9, "S": -1.37}, "mean_basin_volumes_Å3": {"Na": 9.6, "Ce": 20.1, "Sc": 10.6, "S": 33.5}}, "ground_state": {"method": "r²SCAN", "program": "our DFT code", "energy_above_hull_meV_per_atom": 23, "magnetic_order": "ferromagnetic", "kind_of_order_is_decided_in_this_method": false}, "notes_on_the_results": {"notes": ["The remaining notes are on the crystal's structure and ground state.", "The magnetic order is undecided, since the lowest states are too close to rank with confidence.", "The magnetic order is in doubt, since the runs that ranked the orders may have filled the orbitals differently."]}, "run_times": {"this_property": ["Our DFT code, r²SCAN single point with Bader charges (12 atoms, 135 k-points, spin-polarised): 6.7 min on 16 vCPUs (Intel Xeon)."]}}